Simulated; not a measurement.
{"formula": "Ta3V3Ir2", "space_group": "R32", "property": "optical response and colour of a metal", "method": {"name": "r²SCAN", "program": "dft", "known_error": "In our tests on 21 metals, its reflectance near 633 nm missed the measured one by 4 percentage points in the median, but by 19 to 28 in copper, TiN and AuAl₂, and in an earlier test by 38 in VN."}, "notes": ["The spectrum is that of independent particles, without local fields or spin–orbit coupling. The free electrons' damping isn't calculated, but taken as 0.1 eV. The transitions between bands are smeared by 0.1 eV, and their lifetimes, which would smooth peaks and dips, are left out.", "A reflectance is a flat surface's at normal incidence, and the colour is that of its mirror reflection in daylight. They and ε are means over polarisations. The film is free-standing and has that mean ε, and the sunlight is AM1.5G. The sphere is far smaller than the wavelength, and a value for a range is a mean over photon energy.", "The lowest plasmon is taken as the first energy at which ε₁ rises through zero with an ε₂ under 2, or under 5 if that zero is sharp. The strongest peak of energy loss can lie far higher. Over 8 eV ε₁ often grazes zero, so the plasmon can be many eV wide, and another zero could have counted. Its energy hasn't been tested against measurement."], "structure": {"cell": {"a": 7.01, "c": 8.614}, "sites": [["Ta", "9d", 0.7471, 0, 0], ["V", "9e", 0.2468, 0, 0.5], ["Ir", "6c", 0, 0, 0.2521]], "relaxed_in": "r²SCAN", "starting_structure": "a calculated one from the Open Quantum Materials Database"}, "values": {"unscreened_plasma_energy_of_free_electrons_eV": 3.75, "polarisation_of_plasmon_and_onset": "none, as they are those of the mean ε", "lowest_plasmon_eV": 23.52, "interband_onset_eV": null, "reflectance_percent": {"450 nm": 60, "550 nm": 67, "633 nm": 66, "650 nm": 66}, "permittivity_at_633_nm": {"ε1": -3.7, "ε2": 43}, "interband_ε2": {"0.5 eV": 75, "0.75 eV": 74, "1 eV": 54, "1.25 eV": 45, "1.5 eV": 38, "2 eV": 41, "3 eV": 17, "5 eV": 13}, "plasmonic_quality_−ε1/ε2_at_633_nm": 0.09, "colour_CIELAB": {"L*": 85, "a*": -2, "b*": 4, "C*": 5}, "sunlight_absorbed_by_an_opaque_piece_percent": 35, "daylight_through_a_10_nm_film_percent": 11, "width_of_hyperbolic_range_eV": 0.0, "absorption_of_a_small_sphere_in_water_um2_per_um3": {"400 to 700 nm": 10, "700 to 1350 nm": 3.0}, "mean_interband_ε2_from_800_to_2500_nm": 56}, "ground_state": {"method": "r²SCAN", "program": "dft", "energy_above_hull_meV_per_atom": 26, "magnetic_order": "none"}, "notes_on_the_results": {"notes": ["The free electrons' plasma energy is 3.75 eV (3.8 across c and 3.7 along c). The mean ε₁ first rises through zero at 0.52 eV, but with an ε₂ of 82 that is too damped to count as a plasmon. The lowest zero that is sharp, or has little loss, is the plasmon at 23.52 eV.", "The mean ε₂ of the transitions between bands is already over 1 at 0.3 eV, the lowest energy that is looked at, so no onset is given. A clear window, in which it stays under 1 just above the plasmon, is looked for only where the plasmon lies under 5 eV.", "The absorption of a small sphere of it in water has no strong, clear peak between 0.5 and 5 eV, but rises to 41 μm² per μm³ by 5 eV. The sphere's plasmon needs ε₁ near −3.5 and a small ε₂.", "From 3.99 eV to 4.06 eV, ε₁ is negative for one polarisation and positive for another. But to count as hyperbolic it has to be larger in size than ε₂ in both, and no such range is 0.05 eV wide. Within that stretch it comes nearest at 4.04 eV, where ε is −0.32 + 14i across c and 0.03 + 14i along c."]}, "run_times": {"this_property": ["r²SCAN single point with independent-particle optics (8 atoms, 500 k-points, 135 bands, k·p interpolation between the k-points): 1.8 min on 4 vCPUs (AMD EPYC)."]}}